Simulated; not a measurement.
{"formula": "SrRuO3", "space_group": "Pnma", "property": "dilute substitutional solute", "of": {"solute": "Bi"}, "method": {"name": "r²SCAN supercell, relaxed in a fixed cell and corrected for its strain", "program": "dft", "known_error": "In pure non-magnetic metals, plain r²SCAN missed 22 measured heats of solution by 0.13 eV on average and up to 0.5, 32 changes of volume by 0.6 Å³ and up to 3.8, with transition metals' the worst, and 18 bindings with a vacancy by 0.07 eV and up to 0.2, and all three heats at saturation were 0.3 to 0.7 eV too high; no compound was checked; no magnet was checked in this functional."}, "notes": ["One atom of Bi took the place of one of Sr or Ru or O in a ferromagnetic supercell of 80 atoms that repeats every 11.1 Å, and the atoms were relaxed in the fixed cell. Each of four unlike sites was calculated.", "No site between the atoms was calculated. Each relaxation kept its starting symmetry, so a lower form with less would have been missed. Zero-point motion and the entropy of vibrations are left out.", "An element's sites are numbered in the order in which the structure lists them.", "The remaining notes are on the crystal's structure and ground state.", "Without a U, r²SCAN can turn an insulating oxide or halide with moments into a metal.", "r²SCAN can give a metal moments that are too large, or that the real one lacks, and can choose the wrong order."], "caution": "The crystal's structure or ground state is in some doubt; see the notes after the results.", "structure": {"cell": {"a": 5.544, "b": 7.846, "c": 5.579}, "sites": [["Sr", "4c", 0.0231, 0.25, 0.4966], ["Ru", "4a", 0, 0, 0], ["O", "4c", 0.4957, 0.25, 0.5564], ["O", "8d", 0.2208, 0.5294, 0.721]], "relaxed_in": "r²SCAN", "starting_structure": "a calculated one from the Materials Project"}, "values": {"replaces": "Sr", "heat_of_solution_from_its_element_eV": -0.48, "chemical_potential_of_the_replaced_atom_for_that_heat_from_its_element_eV": -5.52, "heat_of_solution_at_saturation_eV": 0.68, "change_of_volume_Å3_per_solute_atom": 0.9}, "ground_state": {"method": "r²SCAN", "program": "dft", "energy_above_hull_meV_per_atom": 0, "magnetic_order": "ferromagnetic"}, "notes_on_the_results": {"notes": ["Its heat of solution on Sr is −0.48 eV, counted from rhombohedral Bi (space group R-3m), so dissolving it gives off heat. That is for the growth of the host that favours the solute most, with a chemical potential, counted from the element at 0 K, of −5.52 eV for Sr, in equilibrium with solid RuO₂ from the Materials Project and solid Sr₅Ru₄O₁₅ (structure by analogy). It would be −0.13 eV on Ru, 7.60 eV on O2 and 7.70 eV on O1, in the growth that favours each. So those differences aren't site preferences. In a growth in which the host is poorest in Sr, the Bi prefers the site of Sr to that of Ru by 0.35 eV. In a growth in which the host is poorest in Ru, the Bi prefers the site of Sr to that of Ru by 0.35 eV. In a growth in which the host is poorest in O, the Bi prefers the site of Sr to that of Ru by 0.40 eV. At saturation the heat on Sr is 0.68 eV, with chemical potentials, counted from the elements at 0 K, of −0.52 eV for Bi and −4.89 eV for Sr, in equilibrium with elemental Ru, solid Bi₂O₃ from the Materials Project and solid SrBi₃Ru₄O₁₄ (structure by analogy). That heat depends on how stable solid SrBi₃Ru₄O₁₄ really is, for which only a predicted structure was used. The higher that is, the less dissolves.", "Relaxing moves the nearest atoms: 9 O by between 0.13 Å inwards and 0.05 Å outwards. By the cell's stress and the host's bulk modulus, each atom of Bi would swell the crystal by 0.9 Å³, or 8% of a mean atom's volume. The Bi has next to no moment. It changes the crystal's net moment by −1.00 μB.", "The remaining notes are on the crystal's structure and ground state.", "The ground state leaves out spin–orbit coupling, which is strong on Ru, and can change or remove the moments, and with them the order and any gap."]}, "run_times": {"this_property": ["Choice of a supercell: 3 s on 16 vCPUs (AMD EPYC).", "r²SCAN single point (20 atoms, 576 k-points, spin-polarised): 87 s on 4 vCPUs (Intel Xeon 6975P-C).", "r²SCAN single point, 5 runs (spin-polarised): from 32 s (20 atoms, 576 k-points) to 16 min (80 atoms, 144 k-points) on 16 vCPUs (AMD EPYC), summing to 32 min.", "r²SCAN single point (80 atoms, 144 k-points, spin-polarised): 7.5 min on 32 vCPUs (AMD EPYC).", "r²SCAN relaxation in a fixed cell, 8 runs (80 atoms, 16 k-points, spin-polarised): from 81 s (5 steps) to 4.4 min (12 steps) on 16 vCPUs (AMD EPYC), summing to 19 min.", "Together these used 18 vCPU-hours.", "Its runs, timed or not, include those on the perfect crystal, but not any shared ones behind its elements' energies and its competing phases."]}}